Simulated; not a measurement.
{"formula": "K4CdP2", "space_group": "R-3m", "property": "electronic permittivity and Born charges", "method": {"name": "HSE06 perturbation theory, with the ions held, on the structure from r²SCAN+rVV10", "program": "dft", "known_error": "In our tests of HSE06 on 19 crystals without moments, the electronic permittivity was typically 2% from the measured one, and at worst 35% too low."}, "notes": ["The indices and the reflectance, at normal incidence, hold well below the gap and above the vibrations, and the polarisability is by Clausius and Mossotti's relation. A single permittivity is a mean over directions, and the single index and the reflectance follow from the mean electronic permittivity. The principal indices are listed lowest first, and the birefringence is their spread.", "Tensors have x along a and y in the plane of a and b, and a Born tensor is that of the atom at its site's listed position, with a row for each direction of the field. An element's sites are numbered in the structure's order.", "The structure's stability wasn't tested in HSE06.", "The remaining notes are on the crystal's structure and ground state.", "The gap in r²SCAN+rVV10 is typically 20 to 30% too narrow, by our tests."], "caution": "Some of these results are doubtful; see the notes after them.", "values": {"electronic_permittivity": 4.34, "refractive_index": 2.08, "principal_refractive_indices": [1.96, 1.96, 2.307], "birefringence": 0.347, "reflectance_below_the_gap": 0.123, "electronic_polarisability_Å3_per_formula_unit": 31.1, "electronic_permittivity_tensor": [[3.84, 0, 0], [0, 3.84, 0], [0, 0, 5.32]], "born_charges_e": [{"site": "K1", "mean": 1.05, "tensor": [[0.9, 0, 0], [0, 0.9, 0], [0, 0, 1.33]]}, {"site": "K2", "mean": 0.95, "tensor": [[1.06, 0, 0], [0, 1.06, 0], [0, 0, 0.73]]}, {"site": "Cd", "mean": 0.39, "tensor": [[-0.44, 0, 0], [0, -0.44, 0], [0, 0, 2.03]]}, {"site": "P", "mean": -2.19, "tensor": [[-1.75, 0, 0], [0, -1.75, 0], [0, 0, -3.08]]}]}, "structure": {"cell": {"a": 5.64, "c": 26.948}, "sites": [["K", "6c", 0, 0, 0.2079], ["K", "6c", 0, 0, 0.3925], ["Cd", "3a", 0, 0, 0], ["P", "6c", 0, 0, 0.0887]], "relaxed_in": "r²SCAN+rVV10", "starting_structure": "a calculated one from the Materials Project"}, "ground_state": {"method": "r²SCAN+rVV10", "program": "dft", "energy_above_hull_meV_per_atom": 0, "magnetic_order": "none"}, "notes_on_the_results": {"notes": ["Where the gap without exact exchange is narrow or closed, as it is here, HSE06's electronic permittivity can be far off."]}, "run_times": {"this_property": ["HSE06 single point (7 atoms, 32 k-points): 10 s on 16 vCPUs (AMD EPYC).", "HSE06 DFPT permittivity and Born charges with their ground state (7 atoms, 32 k-points, further k-points of its own for the field's response): 1.8 min on 16 vCPUs (AMD EPYC).", "Together these used 31 vCPU-minutes."]}}